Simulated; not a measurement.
{"formula": "VRh3Zn2", "space_group": "Cmmm", "property": "relaxed structure and formation energy", "method": {"name": "r²SCAN", "program": "dft", "known_error": "On alloys and other crystals with few anions or none in our tests, it missed measured formation enthalpies by 0.05 eV per atom and volumes by 1.5% on average. Its competing phases and elements may have used any of our builds. Put on one zero, their energies agreed within 0.13 meV per atom in nine of ten, but about one magnetic run in fifty ended in another state."}, "notes": ["A learned potential took the relaxation's first steps, and DFT finished it. No distortion of lower symmetry was looked for, except any that an order of spins or orbitals brings, so the crystal may be unstable against one.", "The hull is built from a list of measured and predicted phases of these elements, in the same method. Most of those were relaxed by a learned potential and then loosely by DFT, which in a few left the potential's cell as it was.", "In our tests the cohesive energies of 22 transition metals missed by 0.4 eV per atom on average, and a compound carries its elements' errors in proportion.", "The states at the Fermi level are averaged over about 0.1 eV.", "A label such as Rh1 counts that element's sites, in the structure's order.", "The formation energy is relative to bcc V, fcc Rh and hcp Zn."], "values": {"formation_energy_eV_per_atom": -0.531, "energy_above_hull_meV_per_atom": 0, "cohesive_energy_eV_per_atom": 4.52, "band_gap_eV": 0.0, "states_at_fermi_level_per_eV_per_atom": 0.39, "unenhanced_sommerfeld_coefficient_mJ_per_K2_per_mol_of_atoms": 0.92, "density_g_per_cm3": 10.16, "volume_Å3_per_atom": 13.36, "magnetic_order": "none", "dimensions_of_bonding": 3, "is_polar": false, "nearest_neighbours_Å": {"V–Rh": 2.51, "Rh–Zn": 2.58}, "neighbours": {"V": "8 Rh (2 at 2.51, 4 at 2.55 and 2 at 2.60 Å), 4 Zn (2 at 2.93 and 2 at 2.98 Å) and 2 V at 3.14 Å", "Rh1": "2 V at 2.51 Å, 6 Zn (4 at 2.59 and 2 at 2.61 Å) and 6 Rh (1 at 2.97, 1 at 2.98 and 4 at 3.03 Å)", "Rh2": "3 V (2 at 2.55 and 1 at 2.60 Å), 5 Zn at 2.58 to 2.67 Å and 6 Rh at 2.84 to 3.11 Å", "Zn1": "8 Rh at 2.59 Å, 4 V at 2.93 Å and 2 Zn at 2.98 Å", "Zn2": "8 Rh (4 at 2.59 and 4 at 2.67 Å) and 6 Zn (2 at 2.98 and 4 at 3.01 Å)", "Zn3": "8 Rh (2 at 2.58, 2 at 2.61 and 4 at 2.63 Å), 4 Zn (2 at 2.97 and 2 at 3.01 Å) and 2 V at 2.98 Å"}, "lowest_mixture_of_other_formulas": [{"formula": "VRh4Zn3", "space_group": "R-3m", "share_of_atoms": 0.889, "formation_energy_eV_per_atom": -0.518, "structure_is_by_analogy": true}, {"formula": "VRh", "space_group": "Cmmm", "share_of_atoms": 0.111, "formation_energy_eV_per_atom": -0.442, "structure_is_from": "the Materials Project"}], "energy_above_that_mixture_meV_per_atom": -21}, "structure": {"cell": {"a": 4.233, "b": 12.722, "c": 5.955}, "sites": [["V", "4i", 0, 0.1589, 0], ["Rh", "4k", 0, 0, 0.2503], ["Rh", "8n", 0, 0.3298, 0.2389], ["Zn", "2b", 0.5, 0, 0], ["Zn", "2c", 0.5, 0, 0.5], ["Zn", "4j", 0, 0.1682, 0.5]], "relaxed_in": "r²SCAN", "before_relaxation": {"source": "a guess, made by putting other elements into another crystal's structure, and relaxing or resizing it with learned potentials", "space_group": "Cmmm", "cell": {"a": 4.242, "b": 12.701, "c": 5.971}, "sites": [["V", "4i", 0, 0.1608, 0], ["Rh", "4k", 0, 0, 0.248], ["Rh", "8n", 0, 0.3306, 0.241], ["Zn", "2b", 0.5, 0, 0], ["Zn", "2c", 0.5, 0, 0.5], ["Zn", "4j", 0, 0.1679, 0.5]]}}, "notes_on_the_results": {"notes": ["Another structure of this formula, one from Alexandria in space group P4/mmm, lies 39 meV per atom above the crystal.", "The relaxed crystal is itself among the listed phases, one built by analogy with a form of Rh₃Zn₂Si.", "No lower state came from starting with parallel or opposed spins."]}, "run_times": {"relaxation_and_ground_state": ["The learned potential PET-OMat, first guess at the structure, which DFT may not use (12 atoms): 9 s on 4 vCPUs (Intel Xeon).", "r²SCAN single point, 7 runs (12 atoms): from 10 s (192 k-points, light settings) to 33 s (192 k-points, spin-polarised, light settings) on 4 vCPUs, summing to 2.4 min.", "r²SCAN single point, 4 runs (24 atoms, 96 k-points, spin-polarised, light settings): 19 to 32 s each on 16 vCPUs (AMD EPYC), summing to 1.7 min.", "r²SCAN relaxation (12 atoms, 216 k-points, 7 steps): 12 s on 16 vCPUs (AMD EPYC).", "r²SCAN single point with band energies (12 atoms, 270 k-points, bands at 244 k-points): 14 s on 16 vCPUs (AMD EPYC).", "Together these used 44 vCPU-minutes."]}}